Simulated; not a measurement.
{"property": "adsorption energy", "adsorbate": "H", "adsorbate_name": "hydrogen atom", "adsorbate_formula": "H", "surface": "bare MgO(100)", "series": ["Adsorption of single atoms on bare MgO(100), changing the element", "Adsorption of H on bare oxides, changing the oxide"], "definition": "The energy of the slab with one adsorbate, less those of the relaxed clean slab and the free adsorbate, so that a negative one means binding. It has no zero-point, thermal or spin–orbit term.", "method": "Plane-wave PAW DFT, with a dipole correction and Gaussian smearing of 0.01 eV, extrapolated to none. r²SCAN+rVV10 relaxed the slabs at a cutoff of 570 eV with the Γ point. rev-vdW-DF2, RPBE-D3, HSE06-D3 and ωB97M-V are self-consistent single points on those structures, at 510 eV (570 for ωB97M-V). D3 is the dftd3 library's, with zero damping for RPBE and Becke–Johnson damping for HSE06. The free adsorbate is in a box, at Γ. The DFT code's cutoffs are the middle of a smooth edge, and its single points have its search for lower electronic states. Its runs with the adsorbate are spin-polarised, with the total moment held. This state may have a partly filled band, so it and the clean slab also had single points with a Γ-centred 3×3 mesh. Those raise its energy in r²SCAN+rVV10 by 0.10 eV (14% of the first value), and give the values here. The structures were relaxed on the first mesh, from which the levels, moments and other properties come too. The lowest few structures were ranked again on the denser mesh, which gives the other relaxed structures' energies.", "slab": "The slab was cut from the bulk crystal, with 3 planes, of which the lowest is held. Its back is bare and relaxed. Its cell has 48 Mg and 48 O, and one adsorbate on one side, which is 0.71 per nm².", "search": "The learned potential PET-MAD with D3 proposed poses from 64 starts and 8 further moves. DFT took a few steps in 6 trials, and went on to relax 3. The search didn't look for reactions with the surface or for sites beneath it, which may lie lower. Starts were put in contact, so a barrier may lie between the gas and a structure here.", "known_errors": "Against 25 measured energies of small molecules on bare MgO, TiO₂ and ZnO, r²SCAN+rVV10 passed our check. It missed them by 0.12 eV on average (20% of their mean), always binding too strongly, and changes between like cases by 0.08 eV (23%). The other methods' errors in the energies were 9% in rev-vdW-DF2, 17% in RPBE-D3, 24% in HSE06-D3 and 19% in ωB97M-V. None of those adsorbates was a radical or a reactive fragment, so this case counts as unchecked. In 76 adsorptions of molecules on silicon and, less often, its oxide and nitride, mostly weak ones, the mean differences from our values corrected to CCSD(T) were 8% (0.05 eV) for r²SCAN+rVV10, 10% for rev-vdW-DF2, 12% for ωB97M-V, 15% for RPBE-D3 and 17% for HSE06-D3. In 70 random cases, two searches that were at least as thorough as this one differed by over 0.05 eV in five (by up to 1.2 eV, or about 50%), and in a sixth only one of them found a minimum with the molecule whole. So a lower structure is missed in a few per cent or more. In 25 cases, 1.3 to 2 times the area moved the energy by 0.02 eV on average (1%), and 0.19 at most. In 27 cases on nine crystalline faces, a slab half as thick again moved it by 0.01 eV on average (1%) and 0.08 at most, but on rutile TiO₂(110) the thickness moved it by up to 0.3 eV (12%).", "why_null": {"HSE06-D3": "It was run only on the first mesh, which is too coarse for this state.", "ωB97M-V": "It was run only on the first mesh, which is too coarse for this state."}, "the_same_from_half_of_H2_eV": {"r²SCAN+rVV10": 1.76, "rev-vdW-DF2": 1.71, "RPBE-D3": 1.69, "HSE06-D3": null, "ωB97M-V": null}, "energy_from_the_free_adsorbate_on_the_first_mesh_which_is_too_coarse_eV": {"r²SCAN+rVV10": -0.67, "rev-vdW-DF2": -0.86, "RPBE-D3": -0.72, "HSE06-D3": -0.62, "ωB97M-V": -0.42}, "in_r²SCAN+rVV10": {"geometry": {"about": "A bond here is a distance within 0.4 Å of the sum of two covalent radii, or 0.3 Å with H.", "binding": "It is bonded to 1 O of the surface.", "bonds_to_the_surface": {"adsorbate H to surface O (which had bonds to 5 Mg)": {"ang": [1.0], "bond_index_ICOBI": [0.66]}}, "height_of_its_lowest_H_over_the_outermost_Mg_and_O_ang": 1.19, "largest_move_in_the_slab_but_for_H_ang": {"O": 0.18}, "shortest_distance_to_its_periodic_images_ang": 11.87}, "parts_of_the_energy_on_the_first_mesh_eV": {"straining_the_slab": 0.55, "joining_the_two_in_those_shapes": -1.22}, "rVV10's_term_within_the_whole_eV": -0.08, "bader_charges_e": {"net_on_the_adsorbate's_atoms": 0.28, "at_its_closest_bonds_before_and_after": {"surface O (which had bonds to 5 Mg)": [-1.74, -1.65]}}, "shift_of_the_vacuum_level_on_adsorption_eV": 0.75, "moments_muB": {"free_adsorbate": 1.0, "clean_slab": 0.0, "slab_with_the_adsorbate": 1.0, "of_which_on_the_adsorbate_by_hirshfeld": 0.16, "largest_on_an_atom_of_the_slab": {"Mg": 0.09}}, "vibrations": {"about": "Harmonic and unscaled. The slab is fixed. Modes against the surface are rough, and those under 100 cm⁻¹ aren't listed.", "adsorbed_per_cm": [2914, 647, 647], "change_of_zero_point_energy_on_adsorption_eV": 0.26}, "other_relaxed_structures": [{"binding": "It is near enough to the surface's Mg for a long or partial bond.", "closest_bonds": ["adsorbate H to surface Mg (which had bonds to 5 O), 2.23 Å"], "energy_from_the_same_zero_eV": -0.32}], "structure": {"about": "In Å, from the slab's nearest atom, with z along the outward normal.", "cell_ang": [[11.866, 0.0, 0.0], [0.0, 11.866, 0.0], [0.0, 0.0, 21.0]], "adsorbate": ["H 0.00 0.00 1.00"], "nearest_atoms_of_the_slab": ["O 0.00 0.00 0.00", "Mg 1.56 -1.55 -0.19", "Mg 1.56 1.56 -0.19", "Mg -1.56 1.56 -0.19", "Mg -1.55 -1.55 -0.19", "O 2.96 0.00 -0.19", "O 0.00 2.96 -0.19", "O 0.00 -2.96 -0.19", "O -2.96 0.00 -0.19", "Mg 0.00 0.00 -2.37", "O 1.47 1.47 -2.28", "O -1.47 1.47 -2.28", "O 1.47 -1.47 -2.28", "O -1.47 -1.47 -2.28"]}}, "orbital_levels_from_the_vacuum_eV": {"about": "A thin slab's edges differ from a thick crystal's, and may be those of either face. An empty level within 1.2 eV of the vacuum is left out.", "r²SCAN+rVV10": {"clean_slab_over_the_whole_zone": {"highest_filled": -5.45, "lowest_empty": -1.36}, "free_adsorbate": {"highest_filled": -7.98}, "with_the_adsorbate_on_the_mesh": {"highest_filled": -2.65, "lowest_empty": -2.17, "shares_of_those_on_the_adsorbate": [0.37, 0.08]}}, "HSE06": {"clean_slab_over_the_whole_zone": {"highest_filled": -6.1, "lowest_empty": -1.22}, "free_adsorbate": {"highest_filled": -8.71}, "with_the_adsorbate_on_the_mesh": {"highest_filled": -2.54, "lowest_empty": -2.0, "shares_of_those_on_the_adsorbate": [0.38, 0.07]}}}, "runs_below": "They are those on the slab with its adsorbate, and any that ran out of memory. The references' had like inputs, and are left out with their warnings. The first steps were stopped after six on purpose, which the DFT code can call a failure.", "run_times": ["search for poses with the learned potential PET-MAD-S 1.6.0 and D3 (97 atoms): 310 s on 16 vCPUs (AMD EPYC).", "r²SCAN+rVV10 first steps from several poses in the DFT code, 2 runs (97 atoms): 150 to 412 s each on 8 vCPUs (AMD EPYC).", "r²SCAN+rVV10 relaxation, 2 runs (97 atoms): 82 to 175 s each on 8 vCPUs (AMD EPYC).", "r²SCAN+rVV10 forces at displaced structures, for vibrations, in the DFT code (97 atoms): 284 s on 8 vCPUs (AMD EPYC).", "r²SCAN+rVV10 single point, 4 runs (97 atoms): 155 to 929 s each on 8 vCPUs (AMD EPYC, AMD EPYC 9755).", "rev-vdW-DF2 and RPBE single points (97 atoms): 117 s on 8 vCPUs (AMD EPYC).", "HSE06 single point (97 atoms): 27 s on one H200.", "ωB97M-V single point (97 atoms): 49 s on one H200.", "rev-vdW-DF2 single point (97 atoms): 413 s on 8 vCPUs (AMD EPYC 9755).", "RPBE single point (97 atoms): 395 s on 8 vCPUs (AMD EPYC 9755)."]}